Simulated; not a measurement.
{"formula": "BeSe", "space_group": "P6_3mc", "property": "point defect", "of": {"defect": "interstitial Cu"}, "method": {"name": "HSE06 supercell at one k-point, with the atoms held where r²SCAN left them after a search in PBEsol, and corrected for its size", "program": "VASP 6.6.1, with our DFT code for the band gap and the permittivities, and pydefect 0.10.1 for the correction"}, "notes": ["Charges from +3 to −1 were calculated, in a supercell of 56 atoms whose images lie 9.6 Å apart. There, at one mean-value k-point, away from Γ, VASP relaxed 13 defect structures with PBEsol, and then, with r²SCAN, the best at each charge that the defect held. A relaxation stops, often at its first step in the second functional, once it is predicted to gain under 4 meV more in the first or 8 meV in the second, and that gain is counted. One that runs out of steps may have up to 50 meV left. The size correction (after Kumagai and Oba) uses a static permittivity of 7.3 to 7.7 by axis.", "Where Cu has a partly filled d or f shell, its levels are less sure, since its structures and spins come from semilocal functionals, and a hybrid too can misplace such a shell.", "Each charge's spin was chosen at a k-point that splits degenerate levels, and in PBEsol unless another came close there, so a higher one may be the true one. Only the nearest neighbours are listed, so longer bonds may be left out.", "The remaining notes are on the crystal's structure and ground state.", "The gap in r²SCAN is typically 20 to 30% too narrow, by our tests."], "caution": "Some of these results are doubtful; see the notes after them.", "values": {"host_band_gap_eV": 4.12, "stable_charges": [1, 0, -1], "transition_levels": [{"charges": "+1/0", "above_valence_band_eV": 3.13, "below_conduction_band_eV": 0.99}, {"charges": "0/-1", "above_valence_band_eV": 3.34, "below_conduction_band_eV": 0.78}]}, "structure": {"cell": {"a": 3.64, "c": 6.004}, "sites": [["Be", "2b", "1/3", "2/3", 0], ["Se", "2b", "1/3", "2/3", 0.3738]], "relaxed_in": "r²SCAN", "starting_structure": "a calculated one from the Alexandria database"}, "ground_state": {"method": "r²SCAN", "program": "our DFT code", "energy_above_hull_meV_per_atom": 7, "magnetic_order": "none"}, "notes_on_the_results": {"notes": ["VASP then ran HSE06 on three of the defect's structures and on the perfect cell, with the atoms held. Those are the states that were stable in r²SCAN or might become so, with any other spin that lay lowest in PBEsol but that neither of the two could hold, and the hybrid hasn't tested any other charge. The valence-band top is the perfect cell's highest level, moved by r²SCAN's step from its k-point to the true top, and the gap of 4.1 eV is HSE06's by our DFT code.", "As the Fermi level rises through the gap, the defect's charge goes from +1 to 0, then −1. (+1/0) lies 3.13 eV above the valence-band top and 0.99 eV below the conduction-band bottom. (0/−1) lies 3.34 eV above the valence-band top and 0.78 eV below the conduction-band bottom.", "Counting from the valence-band top, the study from r²SCAN's energies, in the same gap, has (+1/0) at 3.03 eV; (0/−1) at 3.23 eV.", "At a charge of +1, it has 3 Be at 2.32 Å and 6 Se at 2.59 to 2.63 Å. At a charge of 0, with one unpaired electron and 37% of the atoms' spin on one Cu, it has 4 Be at 2.33 to 2.83 Å and 4 Se at 2.49 to 2.82 Å. At a charge of −1, it has 4 Be at 2.17 to 2.57 Å and 3 Se at 2.37 to 2.48 Å.", "The charge 0 is stable by only 0.10 eV, which is within this method's error, so it may not be stable at all. HSE06 often makes so wide a gap too narrow, by a few tenths of an eV or, in the widest, by over 2 eV, so levels may lie further from one edge or both than is given, and one just inside the true gap may be missed.", "The remaining notes are on the crystal's structure and ground state.", "The crystal lies 7 meV per atom above another structure of this formula, one from the Materials Project in space group F-43m."], "on_the_method": {"known_error": "This sort of defect wasn't checked systematically, but donors' levels deeper than 0.1 eV were 0.3 eV from measured ones on average, and anion vacancies' 0.5 eV."}}, "run_times": {"this_property": ["Our DFT code, r²SCAN single point (4 atoms, 196 k-points): 4 s on 4 vCPUs (Intel Xeon).", "Our DFT code, HSE06 single point with band energies (4 atoms, 75 k-points, bands at 4 k-points): 7 s on 16 vCPUs (AMD EPYC).", "Our DFT code, r²SCAN single point with band energies (4 atoms, 320 k-points, bands at 4 k-points): 4 s on 4 vCPUs (Intel Xeon).", "Our DFT code, r²SCAN DFPT Γ-point phonons, permittivity and Born charges with their ground state (4 atoms, 196 k-points, further k-points of its own for the field's response): 19 s on 4 vCPUs (AMD EPYC).", "pydefect, finite-size charge corrections, 15 runs: 1 to 2 s each on 4 vCPUs, summing to 29 s.", "Its runs, timed or not, include those on the perfect crystal, and the semilocal search for the defect's structures."]}}